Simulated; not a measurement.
{"formula": "TaWIr6", "space_group": "P-6m2", "property": "surface energy and work function", "of": {"face": "(0 0 0 1)", "terminations": ["TaIr3, with WIr3 at 2.21 Å beneath it as cut", "WIr3, with TaIr3 at 2.21 Å beneath it as cut"]}, "method": {"name": "r²SCAN on a slab", "program": "dft", "known_error": "In our r²SCAN tests, work functions were 0.2 eV too low on average and up to 0.7 (37 faces of 16 crystals), and five elements' mean surface energies within 21% of measurement; compounds' are untested."}, "notes": ["The surface stress is rough: in our test on one face of a metal, it went from 0.8 to 1.9 N/m with the mesh and the thickness.", "The cut breaks 22.7 Ir–Ir (2.72 Å), 11.3 Ta–Ir (2.74 Å) and 11.3 W–Ir (2.72 Å) bonds per nm², for the two new faces together.", "The slab's two sides differ, so its energy and stress are their means, and any pair of numbers is in the order of the terminations.", "The slab is bare and stoichiometric. A learned potential (PET-OMat) chose its cut and starting positions, from which r²SCAN relaxed it, with its middle held. A reconstruction may have been missed, and no other thickness was tried.", "The values leave out spin–orbit coupling."], "structure": {"cell": {"a": 5.528, "c": 4.419}, "sites": [["Ta", "1a", 0, 0, 0], ["W", "1d", "1/3", "2/3", 0.5], ["Ir", "3j", 0.4998, 0.5002, 0], ["Ir", "3k", 0.8302, 0.1698, 0.5]], "relaxed_in": "r²SCAN", "starting_structure": "a calculated one from the Open Quantum Materials Database", "slab": {"atoms": 24, "thickness_A": 13.3, "surface_cell": {"a": 5.53, "b": 5.53, "gamma": 120.0}}}, "values": {"mean_surface_energy_J_per_m2": 2.84, "work_function_eV": [5.37, 5.46], "mean_tensile_surface_stress_averaged_over_directions_N_per_m": 4.4, "outer_atoms_move_out_from_slab_middle_A": [{"Ta": -0.08, "Ir": -0.04}, {"W": -0.13, "Ir": -0.04}]}, "ground_state": {"method": "r²SCAN", "program": "dft", "energy_above_hull_meV_per_atom": 0, "magnetic_order": "none"}, "run_times": {"this_property": ["The learned potential PET-OMat, first guess at the structure, which DFT may not use (8 atoms): 7 s on 4 vCPUs (AMD EPYC).", "The learned potential PET-OMat, screening and relaxations of candidate slabs, 3 runs (at most 112 atoms): from 36 s (1 face) to 2.9 min (12 faces) on 16 vCPUs (AMD EPYC), summing to 4.6 min.", "r²SCAN relaxation in a fixed cell, 4 runs (cell with vacuum, 5 steps): from 20 s (24 atoms, 63 k-points) to 88 s (32 atoms, 49 k-points) on 16 vCPUs, summing to 2.9 min.", "r²SCAN single point, 4 runs (cell with vacuum): from 12 s (24 atoms, 100 k-points) to 2.4 min (32 atoms, 100 k-points) on 16 vCPUs, summing to 5.5 min.", "r²SCAN single point, 3 runs (8 atoms): from 42 s (1,500 k-points) to 3.4 min (1,820 k-points) on 4 vCPUs (Intel Xeon), summing to 6.5 min.", "Together these used 3.9 vCPU-hours.", "These runs were for 4 cuts of its faces together."]}}